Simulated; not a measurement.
{"formula": "NaAgC2", "space_group": "P4/mmm", "property": "orbital make-up of the electronic states", "method": {"name": "r²SCAN, with Löwdin's projections of the states", "program": "our DFT code", "known_error": "In our tests on 61 crystals, our DFT code and VASP agreed within 0.05 eV on a centre and 1 point on a share nine times in ten, but another choice of orbitals often changes a share by 10 to 60% of itself, and typically moves a centre by 0.1 eV, or by 0.3 for an early metal's d and 0.7 for a metal's p."}, "notes": ["Our DFT code projects the states on free atoms' orbitals, made orthogonal by Löwdin's method, and our own script averages over energy, so counts and shares are approximate.", "A shell's centre is the mean energy of the middle 80% of its filled states, over all its element's atoms, and its marks are the means around their 10% and 90% points. Its count includes its share of the bonds, so a formally empty shell has one too.", "Energies are from the valence-band top, and states are counted down to −12 eV, or −17 for C 2p. A shell may have gaps between its marks, so its centre is a mean and needn't be a level. Weight in a distant band can pull a mark far out, and the centre too.", "The shares of the highest filled and the lowest empty state are means over any states that are degenerate with them. Those within 0.3 eV can differ, since a flatter band nearby can outweigh that state.", "The remaining notes are on the crystal's structure and ground state.", "In an intermetallic compound, boride, carbide or silicide of a transition metal, the gap in r²SCAN can be too wide as well as too narrow."], "caution": "Some of these results are doubtful; see the notes after them.", "structure": {"cell": {"a": 3.72, "c": 5.311}, "sites": [["Na", "1a", 0, 0, 0], ["Ag", "1d", 0.5, 0.5, 0.5], ["C", "2h", 0.5, 0.5, 0.1166]], "relaxed_in": "r²SCAN", "starting_structure": "a calculated one from the Materials Cloud three-dimensional crystals database, as copied in the data set Massive Atomic Diversity"}, "values": {"filled_shells": {"Ag 4d": {"electrons_per_atom": 9.7, "centre_eV": -3.42, "lower_mark_eV": -5.1, "upper_mark_eV": -1.9}, "C 2p": {"electrons_per_atom": 3.3, "centre_eV": -3.01, "lower_mark_eV": -8.6, "upper_mark_eV": -1.1}}, "shares_within_0.3_eV_of_the_valence_band_top_percent": {"Ag 4d": 37, "C 2p": 26, "the rest": 37}, "shares_within_0.3_eV_of_the_conduction_band_bottom_percent": {"C 2p": 53, "Ag 4d": 1, "the rest": 46}, "shares_of_the_highest_filled_state_percent": {"Ag 4d": 38, "C 2p": 26, "the rest": 36}, "shares_of_the_lowest_empty_state_percent": {"C 2p": 54, "the rest": 46}}, "ground_state": {"method": "r²SCAN", "program": "our DFT code", "energy_above_hull_meV_per_atom": 396, "magnetic_order": "none"}, "notes_on_the_results": {"notes": ["The rest of the states lies in shells that aren't named, such as most elements' outer s, or in no orbital, as between the atoms. At the conduction-band bottom it is so large that the named shells are a poor description. Most metals' empty p shells aren't projected on, so their neighbours' counts and shares take in part of that weight."]}, "run_times": {"this_property": ["Our DFT code, r²SCAN single point with density of states (4 atoms, 245 k-points, 2,475-point k-mesh for the density of states): 6 s on 4 vCPUs (AMD EPYC)."]}}